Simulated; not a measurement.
{"formula": "Nb2WMo", "space_group": "P4/mmm", "property": "relaxed structure and formation energy", "method": {"name": "r²SCAN", "program": "dft", "known_error": "On alloys and other crystals with few anions or none in our tests, it missed measured formation enthalpies by 0.05 eV per atom and volumes by 1.5% on average. Its competing phases and elements may have used any of our builds. Put on one zero, their energies agreed within 0.13 meV per atom in nine of ten, but about one magnetic run in fifty ended in another state."}, "notes": ["A learned potential took the relaxation's first steps, and DFT finished it. No distortion of lower symmetry was looked for, except any that an order of spins or orbitals brings, so the crystal may be unstable against one.", "The values with spin–orbit coupling rest on a further run, with no atom moved. All the others leave it out.", "The hull is built from a list of measured and predicted phases of these elements, in the same method. Most of those were relaxed by a learned potential and then loosely by DFT, which in a few left the potential's cell as it was.", "In our tests the cohesive energies of 22 transition metals missed by 0.4 eV per atom on average, and a compound carries its elements' errors in proportion.", "The states at the Fermi level are averaged over about 0.1 eV.", "The formation energy is relative to bcc Nb, bcc W and bcc Mo."], "caution": "Some of these results are doubtful; see the notes after them.", "structure": {"cell": {"a": 3.222, "c": 6.451}, "sites": [["Nb", "2g", 0, 0, 0.2511], ["W", "1c", 0.5, 0.5, 0], ["Mo", "1d", 0.5, 0.5, 0.5]], "relaxed_in": "r²SCAN", "before_relaxation": {"source": "a calculated one from the Alexandria database", "space_group": "P4/mmm", "cell": {"a": 3.236, "c": 6.475}, "sites": [["Nb", "2g", 0, 0, 0.251], ["W", "1c", 0.5, 0.5, 0], ["Mo", "1d", 0.5, 0.5, 0.5]]}}, "values": {"formation_energy_eV_per_atom": -0.083, "energy_above_hull_meV_per_atom": 13, "cohesive_energy_eV_per_atom": 6.7, "band_gap_eV": 0.0, "states_at_fermi_level_per_eV_per_atom": 0.53, "unenhanced_sommerfeld_coefficient_mJ_per_K2_per_mol_of_atoms": 1.25, "density_g_per_cm3": 11.55, "volume_Å3_per_atom": 16.74, "magnetic_order": "none", "formation_energy_with_spin_orbit_eV_per_atom": -0.076, "band_gap_with_spin_orbit_eV": 0.0, "states_at_fermi_level_with_spin_orbit_per_eV_per_atom": 0.55, "dimensions_of_bonding": 3, "is_polar": false, "nearest_neighbours_Å": {"Nb–Mo": 2.79, "Nb–W": 2.8}, "neighbours": {"Nb": "4 Mo at 2.79 Å, 4 W at 2.80 Å and 6 Nb (1 at 3.21, 4 at 3.22 and 1 at 3.24 Å)", "W": "8 Nb at 2.80 Å, 4 W at 3.22 Å and 2 Mo at 3.23 Å", "Mo": "8 Nb at 2.79 Å, 4 Mo at 3.22 Å and 2 W at 3.23 Å"}, "lowest_mixture_of_other_formulas": [{"formula": "Nb5Mo4", "space_group": "P-3m1", "share_of_atoms": 0.409, "formation_energy_eV_per_atom": -0.125, "structure_is_by_analogy": true}, {"formula": "NbW", "space_group": "Fd-3m", "share_of_atoms": 0.409, "formation_energy_eV_per_atom": -0.058, "structure_is_from": "OQMD"}, {"formula": "Nb3W2Mo3", "space_group": "Immm", "share_of_atoms": 0.182, "formation_energy_eV_per_atom": -0.117, "structure_is_by_analogy": true}], "energy_above_that_mixture_meV_per_atom": 13}, "notes_on_the_results": {"notes": ["Another structure of this formula, one built by analogy with a form of Ta₂WMo, in space group Fm-3m, lies 3 meV per atom above the crystal, which counts as a tie, and has nearly the same volume.", "No lower state came from starting with parallel or opposed spins."]}, "run_times": {"relaxation_and_ground_state": ["The learned potential PET-MAD, first guess at the structure, which DFT may not use (4 atoms): 10 s on 4 vCPUs (AMD EPYC).", "r²SCAN single point, 10 runs: from 5 s (4 atoms, 128 k-points, spin-polarised) to 20 s (8 atoms, 256 k-points, spin-polarised, light settings) on 4 vCPUs (AMD EPYC), summing to 1.8 min.", "r²SCAN relaxation (4 atoms, 512 k-points, 5 steps): 9 s on 4 vCPUs (AMD EPYC).", "r²SCAN relaxation (4 atoms, 3,150 k-points, 6 steps): 13 s on 16 vCPUs (AMD EPYC).", "r²SCAN single point with band energies (4 atoms, 648 k-points, bands at 277 k-points): 10 s on 4 vCPUs (AMD EPYC).", "r²SCAN single point with density of states (4 atoms, 1,944 k-points): 20 s on 4 vCPUs (AMD EPYC).", "r²SCAN+SOC single point with density of states (4 atoms, 1,944 k-points): 11 s on 16 vCPUs (AMD EPYC).", "Together these used 17 vCPU-minutes."]}}